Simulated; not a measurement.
{"formula": "CoPt4", "space_group": "I4/mmm", "property": "plasma frequency and Fermi velocity", "method": {"name": "r²SCAN", "program": "The DFT code and BoltzTraP2 26.3.1", "known_error": "In our tests on 28 metals, its plasma frequencies missed the measured ones by 13% in the median and were mostly too high, most of all in the magnets Fe and FeSn, at 1.7 and 2.6 times the measured."}, "notes": ["BoltzTraP2 interpolated the bands from 641 irreducible k-points. The sums over the Fermi surface are at 300 K, without spin–orbit coupling. The plasma frequency is Drude's, unscreened. All electrons are taken to have one mean free path λ, which isn't calculated. Correlations that make electrons heavier are left out.", "These are the figures of the magnetic order that is given, and can change much with that order.", "The remaining notes are on the crystal's structure and ground state.", "r²SCAN puts the magnetic metals Cr, Fe and Co too low in energy beside many of their compounds, so one that has been made can seem unstable, most of all where that element is among its competing phases.", "r²SCAN can give a metal moments that are too large, or that the real one lacks, and can choose the wrong order."], "values": {"plasma_frequency_eV": 6.99, "rms_fermi_velocity_1e5_m_per_s": 5.14, "resistivity_times_mean_free_path_1e-16_ohm_m2": 6.13, "lowest_plasma_frequency_eV": 5.29, "highest_plasma_frequency_eV": 7.7, "resistivity_times_mean_free_path_along_best_axis_1e-16_ohm_m2": 5.15, "resistivity_times_mean_free_path_along_worst_axis_1e-16_ohm_m2": 9.87, "spin_polarisation_of_current_percent": 11}, "structure": {"cell": {"a": 2.726, "c": 19.554}, "sites": [["Co", "2a", 0, 0, 0], ["Pt", "4e", 0, 0, 0.1976], ["Pt", "4e", 0, 0, 0.4086]], "relaxed_in": "r²SCAN", "starting_structure": "a calculated one from the Alexandria database"}, "ground_state": {"method": "r²SCAN", "program": "dft", "energy_above_hull_meV_per_atom": 31, "magnetic_order": "ferromagnetic"}, "notes_on_the_results": {"notes": ["The plasma frequency is 7.70 eV in the ab plane and 5.29 along c, with a root mean square of 6.99.", "The resistivity times λ is 5.15 × 10⁻¹⁶ Ω m² in the ab plane and 9.87 along c, with a harmonic mean of 6.13.", "The mean plasma frequency is 5.21 eV for the majority spin and 4.66 eV for the minority spin, which add in squares. In these sums the two spins have 0.29 and 0.73 states per eV and atom, with root-mean-square velocities of 7.18 and 4.06 × 10⁵ m/s. With one relaxation time, the current's spin polarisation is 11%, in favour of the majority spin."]}, "run_times": {"this_property": ["r²SCAN single point with band energies (5 atoms, 1,600 k-points, bands at 119 k-points, spin-polarised): 30 s on 4 vCPUs (AMD EPYC).", "r²SCAN single point with band energies, 4 runs (5 atoms, 1,600 k-points, spin-polarised): from 14 s (bands at 320 k-points) to 17 s (bands at 641 k-points) on 16 vCPUs (AMD EPYC), summing to 61 s.", "BoltzTraP2, band interpolation and Boltzmann transport, 3 runs (5 atoms, 22 bands): from 31 s (119 irreducible k-points) to 44 s (641 irreducible k-points) on 4 vCPUs (Intel Xeon), summing to 1.9 min.", "Together these used 26 vCPU-minutes."]}}